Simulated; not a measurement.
{"step": "Ir(EtCp)(CO)2* → Ir(CO)2* + (EtCp)*", "abbreviations": {"EtCp": "ethylcyclopentadienyl, C7H9"}, "face": "Ir(111)", "about": "Part of a network of reactions for the thermal atomic layer deposition of Ir on itself. The slab was cut from the crystal at rev-vdW-DF2's lattice (a = 3.859 Å), and is 11.1 Å thick, with its lowest 67% of atoms held. In rev-vdW-DF2's tests of this slab with Cl, CO and an adatom, a finer k-mesh than the energies' moved an energy of adsorption by up to 0.02 eV (1.0%), a wider cell (where the site was the same) by 0.05 eV (2.3%), and more held layers by 0.06 eV (2.9%), where the percentages are of those energies' mean size.", "method": "Plane-wave PAW DFT in our DFT code. rev-vdW-DF2 made the structures and vibrations, from starts that learned potentials proposed, and r²SCAN+rVV10, optB88-vdW and RPBE are single points on those structures. optB88-vdW is close kin to rev-vdW-DF2, so their agreement shows little, and RPBE has no dispersion, so it binds large fragments too weakly. A star marks what is adsorbed. Each fragment is alone in its cell on a clean face, where a film that grows is crowded and rough. Energies are electronic, with no zero-point energy unless they say so. The slab is Ir150, with its lowest 100 atoms held, in a cell of 1.61 nm² by 30 Å, with a dipole correction. Its k-mesh is 2×2 shifted for structures and 3×3 shifted for energies, which are extrapolated from a Gaussian smearing of 0.2 eV. Each energy had a search for lower electronic states. rev-vdW-DF2's also tested for a magnet, and the other methods have spin only where it found one. Wavenumbers are with the slab held still, so by the reduced mass the stretch of a bond to one of its atoms is too low, by up to about half where that atom is much the lighter. Reactants and products are each at their lowest found, and apart, from runs that aren't among those timed here. For a metal complex that any cycle doses, a whole silane, H2, O2, O3 and N2O, that is only among the forms in which it lands from the gas. Free molecules and solids were relaxed in rev-vdW-DF2 too, in cells and meshes of their own, and each method has one cutoff for them and the slab. Atoms count as bonded within 1.22 times the sum of their covalent radii plus 0.1 Å, and hollows of different stacking aren't told apart.", "search": "The learned potential PET-MAD began 32 scans, and refined the lowest, which it also tried at 24 other places. Another learned potential climbed from 32 copies of the lowest tops. DFT tried 4 of the lowest paths, and a lower one may exist. Moves between sites and conformers are taken to be faster than the step. One calculator jumped between all these structures, which is the likely cause of any warning on its trajectory's energy.", "known_errors": ["Against 15 barriers of small molecules on Ru, Rh, Ir and NiAl, derived from measurements (three are those of functionals that match molecular beams, one of them RPBE), the mean absolute error was 0.41 eV (46% of the mean size) in rev-vdW-DF2, 0.50 (55%) in r²SCAN+rVV10, 0.35 (39%) in optB88-vdW and 0.16 (18%) in RPBE. On average rev-vdW-DF2 put the 7 from the gas 0.56 eV (77%) too low, the 5 splittings on the surface 0.29 eV (31%) too low and the 3 recombinations 0.28 eV (22%) too high. In rev-vdW-DF2, 29 differences between them of over 0.2 eV (0.87 on average) were 58% off, and 86% had the right sign. So rev-vdW-DF2 missed our pass mark (0.2 eV and 25%, with differences under 50% off and 85% right in sign). RPBE met it. Trends between faces are barely tested. No measured case had a halogen, a precursor or a large ligand, or was on Mo or a silicide.", "In all 26 whole reactions that were checked against tabulated enthalpies (of metal halides, carbonyls and RuO₄), all four methods put the way from the gaseous precursor to the film too far uphill, by a mean 1.6 to 1.9 eV a molecule (47% to 57% of the mean size). Their spread doesn't show this error, and how it's shared among the steps is unknown.", "A random 162 steps were searched again on PET-MAD alone, about three times as hard and from another seed. In rev-vdW-DF2 its top was over 0.1 eV lower (about 14% of a typical barrier) in 24, and that much higher in 11. Only 10 of the lower ones were converged saddles that lead to the products, and those were at most 0.5 eV lower.", "As a test of the program alone, VASP made r²SCAN+rVV10 single points on the same structures for 1099 steps of smaller fragments without spin. Its barriers differed from our DFT code's by a mean 0.004 eV (0.6% of their mean size), and by at most 0.03."], "outcome": "The top is a saddle that was converged on DFT's forces, with a negative curvature along its mode. DFT relaxations from its two sides gave the structures before and after it. Those could stop at 0.05 eV/Å, so either may be a shelf and no true minimum.", "top_above_the_reactants_eV": {"rev-vdW-DF2": 0.39, "r²SCAN+rVV10": 0.41, "optB88-vdW": 0.43, "RPBE": 0.29, "range": "0.14 eV, 37% of their mean size (0.04 eV without RPBE)"}, "top_above_the_free_molecule_eV": {"rev-vdW-DF2": -3.24, "r²SCAN+rVV10": -3.81, "optB88-vdW": -3.14, "RPBE": -0.79, "range": "3.02 eV, 110% of their mean size (0.67 eV without RPBE)", "signs": "agree"}, "reaction_energy_eV": {"rev-vdW-DF2": -0.22, "r²SCAN+rVV10": -0.24, "optB88-vdW": -0.21, "RPBE": -0.48, "range": "0.27 eV, 94% of their mean size (0.03 eV without RPBE)", "signs": "agree"}, "rates": {"about": "By transition-state theory, at kT/h over the highest in free energy of the top and the two sides, with no tunnelling, diffusion or count of equivalent paths. Where two fragments meet, a constant is per site, and is to be multiplied by both coverages. The adsorbate's atoms vibrate harmonically on a rigid slab, with imaginary modes and those under 50 cm⁻¹ raised to that, which understates the entropy of what is loosely bound.", "°C": [200, 300, 400], "forward": {"rev-vdW-DF2_zero_point_change_to_the_top_eV": -0.03, "rev-vdW-DF2_prefactor_over_the_top_at_300_°C_per_s": "9.6e+12", "log10_rate_constant_per_s": {"rev-vdW-DF2": [9.1, 9.9, 10.4], "r²SCAN+rVV10": [9.0, 9.7, 10.2], "optB88-vdW": [8.7, 9.5, 10.0], "RPBE": [10.2, 10.7, 11.1], "range": [1.5, 1.2, 1.1], "range_without_RPBE": [0.4, 0.4, 0.4]}}, "backward": {"rev-vdW-DF2_zero_point_change_to_the_top_eV": -0.04, "rev-vdW-DF2_prefactor_over_the_top_at_300_°C_per_s": "1.6e+12", "log10_rate_constant_per_s": {"rev-vdW-DF2": [6.2, 7.2, 8.0], "r²SCAN+rVV10": [5.7, 6.9, 7.7], "optB88-vdW": [5.8, 6.9, 7.7], "RPBE": [4.4, 5.8, 6.7], "range": [1.8, 1.4, 1.3], "range_without_RPBE": [0.5, 0.3, 0.3]}}, "from_the_gas": {"about": "Of an ideal gas that is trapped at every collision, and then either leaves or takes this step, on 15 sites a nm².", "collisions_per_site_and_s_at_10_Pa": [4400.0, 4000.0, 3700.0], "log10_chance_per_collision": {"rev-vdW-DF2": [0.0, 0.0, 0.0], "r²SCAN+rVV10": [0.0, 0.0, 0.0], "optB88-vdW": [0.0, 0.0, 0.0], "RPBE": [0.0, -0.1, -0.4], "range": [0.0, 0.1, 0.4], "range_without_RPBE": [0.0, 0.0, 0.0]}}}, "in_rev-vdW-DF2": {"apart": {"Ir(EtCp)(CO)2*": "Ir to 3 Ir; C to 1 Ir (×5)", "Ir(CO)2*": "Ir to 3 Ir", "(EtCp)*": "C to 1 Ir (×5)"}, "along_the_path": {"before": {"eV_against_the_top_on_the_structures_mesh": -0.4, "parting_Ir1–C16_Å": 2.15, "bonded": "Ir to 3 Ir; C to 1 Ir (×5)"}, "top": {"eV_against_the_top_on_the_structures_mesh": 0.0, "parting_Ir1–C16_Å": 2.39, "bonded": "Ir to 3 Ir; C to 1 Ir (×6)"}, "after": {"eV_against_the_top_on_the_structures_mesh": -0.14, "parting_Ir1–C16_Å": 2.94, "bonded": "Ir to 3 Ir; C to 1 Ir (×6)"}}, "at_the_top": {"bonds_to_the_slab_Å": {"Ir1–Ir(s)": [2.55, 2.62, 2.79], "C9–Ir(s)": [2.2], "C10–Ir(s)": [2.23], "C12–Ir(s)": [2.12], "C14–Ir(s)": [2.15], "C16–Ir(s)": [2.38], "C20–Ir(s)": [1.99]}, "own_bonds_Å": {"C2–C6": 1.54, "C6–C9": 1.51, "C9–C10": 1.44, "C10–C12": 1.49, "C12–C14": 1.5, "Ir1–C16": 2.39, "C9–C16": 1.5, "C14–C16": 1.47, "Ir1–C18": 1.88, "C18–O19": 1.16, "Ir1–C20": 2.07, "C20–O21": 1.18}, "bader_charge_e": -0.2, "bader_charges_e": {"Ir1": 0.34, "C2": 0.03, "C6": 0.06, "C9": -0.05, "C10": -0.1, "C12": -0.08, "C14": -0.07, "C16": -0.18, "C18": 0.93, "O19": -1.1, "C20": 0.82, "O21": -1.08}, "work_function_eV": {"clean": 5.75, "with_it": 5.08}, "d_band_centre_of_the_bonded_atoms_when_clean_eV": -2.13, "largest_move_of_a_slab_atom_Å": 0.3, "wavenumbers_cm-1": "116i 45 56 67 72 75 91 109 127 145 172 203 220 221 283 339 393 398 407 416 435 445 482 516 550 590 632 708 754 779 836 851 901 903 925 937 963 993 1020 1029 1108 1165 1201 1238 1259 1284 1296 1350 1364 1421 1446 1447 1793 1981 2758 2918 2947 2963 3007 3013 3021 3048 3061", "structure_Å": "Ir1 0.00 0.00 2.09; C2 2.85 1.97 4.61; H3 3.84 1.60 4.94; H4 2.09 1.24 4.93; H5 2.64 2.91 5.14; C6 2.82 2.19 3.10; H7 3.53 2.99 2.83; H8 1.82 2.55 2.79; C9 3.19 0.94 2.33; C10 4.55 0.50 2.17; H11 5.40 1.10 2.50; C12 4.63 -0.98 2.10; H13 5.39 -1.48 2.71; C14 3.21 -1.46 2.23; H15 3.01 -2.42 2.70; C16 2.35 -0.30 2.46; H17 1.71 -0.38 3.38; C18 -0.75 -1.18 3.34; O19 -1.27 -1.96 4.03; C20 -1.58 1.32 2.23; O21 -2.03 1.89 3.16; Ir(s) -0.42 -1.34 -0.04; Ir(s) -1.76 1.13 0.25; Ir(s) 0.97 1.17 -0.03; Ir(s) 3.71 1.15 0.20; Ir(s) 5.08 -1.28 0.05; Ir(s) 2.30 -1.28 0.29"}}, "notes": ["Whatever has over nine atoms other than H is in a wider cell than the rest. Each energy is taken against its own cell's clean slab."], "doubts": ["Some of these results are doubtful; see the notes after them."], "notes_on_the_results": {"doubts": ["Ir(EtCp)(CO)2* has a ring that lies on the slab, and holds its Ir by only one carbon, so it's well on the way to splitting."]}, "run_times": ["a search for a fragment's poses with the learned potential PET-MAD (171 atoms): 3,372 s on 16 vCPUs (AMD EPYC).", "a search for a step's saddles with the learned potential PET-MAD (171 atoms): 3,447 s on 16 vCPUs (AMD EPYC).", "rev-vdW-DF2 search for a saddle and its ends in our DFT code, with the learned potential PET-MAD choosing the steps, 2 runs (171 atoms): 2,632 to 3,321 s each on 16 vCPUs (AMD EPYC).", "rev-vdW-DF2 relaxation of a slab in our DFT code (150 atoms): 177 s on 16 vCPUs (AMD EPYC).", "a run of our DFT code that needed more memory, 2 runs (150 to 171 atoms): 260 to 372 s each on 16 vCPUs (AMD EPYC).", "rev-vdW-DF2 single point on a slab in our DFT code, with a search for lower electronic states, 2 runs (150 to 171 atoms): 962 to 1,233 s each on 32 vCPUs (AMD EPYC).", "r²SCAN+rVV10 single point on a slab in our DFT code, with a search for lower electronic states, 2 runs (150 to 171 atoms): 475 to 1,339 s each on 16 vCPUs (AMD EPYC).", "optB88-vdW single point on a slab in our DFT code, with a search for lower electronic states, 2 runs (150 to 171 atoms): 189 to 386 s each on 16 vCPUs (AMD EPYC).", "RPBE single point on a slab in our DFT code, with a search for lower electronic states, 2 runs (150 to 171 atoms): 123 to 412 s each on 16 vCPUs (AMD EPYC).", "rev-vdW-DF2 single point on a slab in our DFT code, with a search for lower electronic states (150 atoms): 111 s on 16 vCPUs (AMD EPYC).", "searches for saddles and their ends with a learned potential, and not DFT (171 atoms): 23 s on one shared H100.", "rev-vdW-DF2 force constants of an adsorbate by finite differences in our DFT code, 4 runs (171 atoms): 2,337 to 3,366 s each on 16 vCPUs (AMD EPYC, Intel Xeon)."]}